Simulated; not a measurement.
{"formula": "Zn2SiO4", "space_group": "I-42d", "property": "point defect", "of": {"defect": "Nd on Zn's site"}, "method": {"name": "HSE06 supercell at one k-point, with the atoms held where r²SCAN left them after a search in PBEsol, and corrected for its size, with the 4f electrons of Nd held in the core, as many as Nd³⁺ has", "program": "VASP 6.6.1, with our DFT code for the band gap and the permittivities, and pydefect 0.10.1 for the correction", "known_error": "This sort of defect wasn't checked systematically, but donors' levels deeper than 0.1 eV were 0.3 eV from measured ones on average, and anion vacancies' 0.5 eV; any level at which the 4f shell of Nd gains or loses an electron is missing, and so is any charge that needs one."}, "notes": ["Charges from +1 to −1 were calculated, in a supercell of 56 atoms whose images lie 9.5 Å apart. There, at one mean-value k-point, away from Γ, VASP relaxed nine defect structures with PBEsol, and then, with r²SCAN, the best at each charge that the defect held. A relaxation stops, often at its first step in the second functional, once it is predicted to gain under 4 meV more in the first or 8 meV in the second, and that gain is counted. One that runs out of steps may have up to 50 meV left. The size correction (after Kumagai and Oba) uses a static permittivity of 8.8 to 9.0 by axis.", "Only the nearest neighbours are listed, so longer bonds may be left out.", "The remaining notes are on the crystal's structure and ground state.", "The measured crystal that matches it was made under high pressure, and may be only metastable at normal pressure.", "A real form can lie above another if it is made at high pressure or temperature. DFT can also misrank two forms, as r²SCAN puts rutile above anatase, and hcp Co above bcc.", "The gap in r²SCAN is typically 20 to 30% too narrow, by our tests."], "caution": "Some of these results are doubtful; see the notes after them.", "values": {"host_band_gap_eV": 4.74, "stable_charges": [1, 0], "transition_levels": [{"charges": "+1/0", "above_valence_band_eV": 4.67, "below_conduction_band_eV": 0.06, "kind": "shallow donor"}]}, "structure": {"cell": {"a": 7.013, "c": 6.441}, "sites": [["Zn", "8d", 0.3438, 0.25, 0.125], ["Si", "4a", 0, 0, 0], ["O", "16e", 0.0151, 0.693, 0.3921]], "relaxed_in": "r²SCAN", "starting_structure": "a measured one from the Crystallography Open Database"}, "ground_state": {"method": "r²SCAN", "program": "our DFT code", "energy_above_hull_meV_per_atom": 16, "magnetic_order": "none"}, "notes_on_the_results": {"notes": ["VASP then ran HSE06 on two of the defect's structures and on the perfect cell, with the atoms held. Those are the states that were stable in r²SCAN or might become so, and the hybrid hasn't tested any other charge. The valence-band top is the perfect cell's highest level, moved by r²SCAN's step from its k-point to the true top, and the gap of 4.7 eV is HSE06's by our DFT code.", "As the Fermi level rises through the gap, the defect's charge goes from +1 to 0. (+1/0) is shallow: no deeper state of its electron was found, and a hydrogen-like model with a calculated band mass of 0.36 free-electron masses binds it by roughly 0.061 eV. No negative state was found to be stable in the gap.", "Counting from the valence-band top, the study from r²SCAN's energies, in the same gap, has (+1/0) shallow, about 0.061 eV from the conduction-band bottom by a hydrogen-like model.", "At a charge of +1, it has 4 O at 2.23 Å, where Zn had 4 O at 1.96 Å.", "In HSE06 some of the charge is in a band at a charge of 0, so that state is left out.", "The 4f electrons of Nd are held in the core, so any band edge, level or trapping that they would bring is left out. At a charge of −1 the extra electrons spread widely from each of the search's usual starting structures that settled in PBEsol, whose conduction band lies too low. So four distorted starting structures were relaxed again at a k-point where that band lies 1.07 eV higher. The lowest structure that kept those electrons localised was relaxed in r²SCAN at the usual k-point, and kept them there too.", "These further numbers aren't settled. A state at a charge of 0 isn't counted, since some of the charge is in a band. If it is counted, then by HSE06's own states, at +1 and 0, (+1/0) lies 0.36 eV inside the conduction band. The energy of so spread an electron depends on the cell. At its one k-point, the perfect crystal's lowest empty level lies 0.81 eV above the conduction-band bottom, and the electron gains up to 0.21 eV by exchange with itself.", "A shallow level's depth isn't the hybrid's own, since the model takes its mass and permittivity from the study in r²SCAN. HSE06 often makes so wide a gap too narrow, by a few tenths of an eV or, in the widest, by over 2 eV, so levels may lie further from one edge or both than is given, and one just inside the true gap may be missed.", "The remaining notes are on the crystal's structure and ground state.", "The crystal lies 16 meV per atom above another structure of this formula, a measured one (COD 9007627) in space group R-3."]}, "run_times": {"this_property": ["Our DFT code, r²SCAN single point (14 atoms, 4×4×4 k-mesh): 8 s on 4 vCPUs (AMD EPYC).", "Our DFT code, HSE06 single point with band energies (14 atoms, 32 k-points, bands at 1 k-point): 18 s on 16 vCPUs (AMD EPYC).", "Our DFT code, r²SCAN single point with band energies (14 atoms, 5×5×5 k-mesh, bands at 4 k-points): 11 s on 4 vCPUs (AMD EPYC).", "Our DFT code, r²SCAN DFPT Γ-point phonons, permittivity and Born charges with their ground state (14 atoms, 4×4×4 k-mesh, further k-points of its own for the field's response): 22 s on 16 vCPUs (AMD EPYC).", "pydefect, finite-size charge corrections, 10 runs: 2 to 4 s each on 4 vCPUs (Intel Xeon), summing to 25 s.", "Its runs, timed or not, include those on the perfect crystal, and the semilocal search for the defect's structures."]}}